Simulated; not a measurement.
{"formula": "FeTiF6", "space_group": "P-1", "property": "vacancy", "of": {"defect": "Fe vacancy", "charge": 0}, "method": {"name": "r²SCAN+U (U = 2.5 eV on Fe and 1.4 eV on Ti) supercell, relaxed in a fixed cell", "program": "dft", "known_error": ""}, "notes": ["Only the neutral defect was calculated, though in a crystal with a gap a charged one may cost less.", "The remaining notes are on the crystal's structure and ground state.", "In our tests on five chlorides and bromides, the gap in r²SCAN with a U was up to 1.5 eV too narrow. We have tested no fluoride, whose gap may be several eV too narrow.", "r²SCAN+U can choose the wrong magnetic order, or give one to a crystal that really has none.", "With a U, an order of the d orbitals can distort a crystal far more than it really does."], "caution": "Some of these results are doubtful; see the notes after them.", "structure": {"cell": {"a": 5.184, "b": 5.191, "c": 5.481, "alpha": 90.61, "beta": 118.04, "gamma": 119.42}, "sites": [["Fe", "1a", 0, 0, 0], ["Ti", "1g", 0, 0.5, 0.5], ["F", "2i", 0.1026, 0.8451, 0.7399], ["F", "2i", 0.1081, 0.7374, 0.267], ["F", "2i", 0.471, 0.6286, 0.7366]], "relaxed_in": "r²SCAN+U (U = 2.5 eV on Fe and 1.4 eV on Ti)", "starting_structure": "a calculated one, made by putting other elements into a structure from the Materials Project or the Crystallography Open Database and relaxing it with the learned potential PET-OMat"}, "values": {"formation_energy_with_its_atom_put_in_its_element_eV": null, "element_as": null, "change_of_net_moment_muB": null}, "ground_state": {"method": "r²SCAN+U", "program": "dft", "energy_above_hull_meV_per_atom": 0, "magnetic_order": "antiferromagnetic"}, "notes_on_the_results": {"notes": ["Those differ slightly, which adds to the error of any difference between the runs, and can by itself fail a check.", "Its energy isn't settled. It changes how the orbitals are filled over 5.0 Å away, so the supercell has left the crystal's state. In a supercell of 64 atoms that repeats every 10.4 Å, the calculation gave 2.98 eV for the vacancy, against Fe's fitted energy. That is after 0.15 eV was taken off, by an estimate, for electrons or holes that crowd the bands. The cell's net moment changed by 4.70 μB. A lone vacancy's energy in this crystal may be very different, so nothing here counts as a value. A learned potential (PET-OMat) gave DFT its first guess. Four further starting structures for DFT had a new bond between two of the vacancy's anions, or one anion moved into the empty site. Those gave no clearly lower form.", "The remaining notes are on the crystal's structure and ground state.", "The crystal's relaxation began in space group R-3 with 8 atoms in the primitive cell, and didn't keep that symmetry."]}, "run_times": {"this_property": ["The learned potential PET-OMat, relaxations of a supercell with a vacancy (63 atoms, 1 defect position): 64 s on 16 vCPUs (AMD EPYC).", "r²SCAN+U relaxation in a fixed cell, 15 runs (8 k-points, spin-polarised): from 4.2 min (64 atoms, 8 steps) to 13 min (63 atoms, 25 steps) on 16 vCPUs (AMD EPYC), summing to 98 min.", "r²SCAN+U relaxation in a fixed cell, with its SCF unconverged (63 atoms, 8 k-points, spin-polarised): 4.8 min on 16 vCPUs (AMD EPYC).", "r²SCAN+U relaxation in a fixed cell (63 atoms, 8 k-points, spin-polarised, 16 steps): 2.2 h on 32 vCPUs (AMD EPYC).", "r²SCAN+U single point (16 atoms, 32 k-points, spin-polarised): 21 s on 4 vCPUs (AMD EPYC).", "r²SCAN+U single point, 4 runs (spin-polarised): from 21 s (16 atoms, 108 k-points) to 5.4 min (64 atoms, 3×3×3 k-mesh) on 16 vCPUs (AMD EPYC), summing to 9.7 min.", "Together these used 102 vCPU-hours.", "Its runs, timed or not, include those on the perfect crystal, but not any shared ones behind its element's energy."]}}